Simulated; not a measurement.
{"formula": "Y6BiAs3P2", "space_group": "C2/m", "property": "optical response and colour of a metal", "method": {"name": "r²SCAN+rVV10", "program": "dft", "known_error": "In our tests on 21 metals, its reflectance near 633 nm missed the measured one by 4 percentage points in the median, but by 19 to 28 in copper, TiN and AuAl₂, and in an earlier test by 38 in VN."}, "notes": ["The spectrum is that of independent particles, without local fields or spin–orbit coupling. The free electrons' damping isn't calculated, but taken as 0.1 eV. The transitions between bands are smeared by 0.1 eV, and their lifetimes, which would smooth peaks and dips, are left out.", "A reflectance is a flat surface's at normal incidence, and the colour is that of its mirror reflection in daylight. They and ε are means over polarisations. The film is free-standing and has that mean ε, and the sunlight is AM1.5G. The sphere is far smaller than the wavelength, and a value for a range is a mean over photon energy.", "The lowest plasmon is taken as the first energy at which ε₁ rises through zero with an ε₂ under 2, or under 5 if that zero is sharp. The strongest peak of energy loss can lie far higher. Over 8 eV ε₁ often grazes zero, so the plasmon can be many eV wide, and another zero could have counted. Its energy hasn't been tested against measurement."], "values": {"unscreened_plasma_energy_of_free_electrons_eV": 1.89, "least_unscreened_plasma_energy_over_polarisations_eV": 1.83, "polarisation_of_plasmon_and_onset": "none, as they are those of the mean ε", "lowest_plasmon_eV": 16.12, "interband_onset_eV": null, "reflectance_percent": {"450 nm": 35, "550 nm": 35, "633 nm": 37, "650 nm": 37}, "permittivity_at_633_nm": {"ε1": 7.9, "ε2": 10}, "interband_ε2": {"0.5 eV": 4.7, "0.75 eV": 2.4, "1 eV": 7.2, "1.25 eV": 11, "1.5 eV": 12, "2 eV": 10, "3 eV": 10, "5 eV": 9.3}, "colour_CIELAB": {"L*": 66, "a*": 1, "b*": 0, "C*": 1}, "sunlight_absorbed_by_an_opaque_piece_percent": 63, "daylight_through_a_10_nm_film_percent": 41, "width_of_hyperbolic_range_eV": 0.0, "absorption_of_a_small_sphere_in_water_um2_per_um3": {"400 to 700 nm": 12, "700 to 1350 nm": 4.5}, "mean_interband_ε2_from_800_to_2500_nm": 7.5}, "structure": {"cell": {"a": 17.982, "b": 4.119, "c": 8.293, "beta": 103.09}, "sites": [["Y", "4i", 0.1695, 0, 0.5803], ["Y", "4i", 0.1738, 0, 0.0929], ["Y", "4i", 0.4969, 0, 0.7324], ["Bi", "2a", 0, 0, 0], ["As", "2c", 0, 0, 0.5], ["As", "4i", 0.3353, 0, 0.1686], ["P", "4i", 0.3318, 0, 0.6637]], "relaxed_in": "r²SCAN+rVV10", "starting_structure": "a calculated one from the Alexandria database"}, "ground_state": {"method": "r²SCAN+rVV10", "program": "dft", "energy_above_hull_meV_per_atom": 41, "magnetic_order": "none"}, "notes_on_the_results": {"notes": ["The free electrons' plasma energy is 1.89 eV (2.0 nearly perpendicular to the bc plane, 1.9 along b and 1.8 at 3° from c). The mean ε₁ first rises through zero at 0.55 eV, but with an ε₂ of 5.8 that is too damped to count as a plasmon. The lowest zero that is sharp, or has little loss, is the plasmon at 16.12 eV.", "Up to 8 eV, the mean ε₂ of the transitions between bands has local peaks of 12 at 1.4 eV and 7.6 at 7.8 eV. It is already over 1 at 0.3 eV, the lowest energy that is looked at, so no onset is given. A clear window, in which it stays under 1 just above the plasmon, is looked for only where the plasmon lies under 5 eV.", "At 633 nm, depending on the polarisation, the reflectance runs from 36 to 38%, a contrast of 2 points.", "Between 0.5 and 5 eV, a small sphere of it in water absorbs with its most prominent peak at 0.50 eV, where its cross-section for each volume is 7.3 μm² per μm³ and ε is −0.86 + 4.2i for the polarisation that absorbs most. By 5 eV that cross-section has risen further, to 44. The sphere's plasmon needs ε₁ near −3.5 and a small ε₂.", "From 0.52 eV to 0.60 eV, ε₁ is negative for one polarisation and positive for another. But to count as hyperbolic it has to be larger in size than ε₂ in both, and no such range is 0.05 eV wide. Within that stretch it comes nearest at 0.54 eV, where ε is −3.7 + 9.9i along b and 1.8 + 3.3i at 29° from a."]}, "run_times": {"this_property": ["r²SCAN+rVV10 single point with independent-particle optics (12 atoms, 240 k-points, 120-point k-mesh for the optics, 182 bands, k·p interpolation between the k-points): 52 s on 16 vCPUs (AMD EPYC)."]}}